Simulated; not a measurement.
{"formula": "La3Cr2N6", "space_group": "I4/mmm", "property": "magnetic moments under pressure", "method": {"name": "r²SCAN, from cells of slightly less and more volume with the shape and atoms relaxed, at 0 K", "program": "dft", "known_error": "In our tests of r²SCAN on three strongly magnetic metals, the net moment's fall with pressure was within 12% of the measured one in two of them, but three times too small in YFe₂, and in 29 crystals whose d ln m/d ln V was 1 or more, another meta-GGA found no magnetic order in half, and typically differed by a factor of two in the rest."}, "notes": ["The remaining notes are on the crystal's structure and ground state.", "r²SCAN can give a metal moments that are too large, or that the real one lacks, and can choose the wrong order."], "caution": "Some of these results are doubtful; see the notes after them.", "structure": {"cell": {"a": 3.846, "c": 20.055}, "sites": [["La", "2a", 0, 0, 0], ["La", "4e", 0, 0, 0.1802], ["Cr", "4e", 0, 0, 0.3982], ["N", "4e", 0, 0, 0.3066], ["N", "8g", 0, 0.5, 0.0866]], "relaxed_in": "r²SCAN", "starting_structure": "a calculated one from the Materials Project"}, "values": {"log_moment_slope_with_log_volume": null, "hydrostatic_bulk_modulus_GPa": 165}, "ground_state": {"method": "r²SCAN", "program": "dft", "energy_above_hull_meV_per_atom": 111, "magnetic_order": "antiferromagnetic"}, "notes_on_the_results": {"notes": ["With 2% less and more volume (steps of 0.02 in ln V), and the shape and atoms relaxed, in the same magnetic order, the pressure changes by +3.39 and −3.19 GPa, which is a bulk modulus of 165 GPa. Each 1% of volume changes a by 0.32% and c by 0.37%.", "The integral of the spin density's size, which is 0.37 μB per atom, changes by −4.14% when squeezed and by +2.04% when stretched. Those make no single slope, as where the spin state changes. The squeezed side alone gives a d ln m/d ln V of 2.07 and the stretched side 1.02, and neither counts as a result.", "Its elastic constants didn't settle whether the structure is mechanically stable, and these results are for it with its symmetry kept."]}, "run_times": {"this_property": ["r²SCAN relaxation in a fixed cell, 5 runs (11 atoms, 675 k-points, spin-polarised): from 29 s (3 steps) to 51 s (5 steps) on 16 vCPUs (AMD EPYC), summing to 3.4 min."]}}